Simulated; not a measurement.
{"formula": "ScHfPd4", "space_group": "C2/m", "property": "electric field gradients and quadrupole couplings", "method": {"name": "r²SCAN", "program": "our DFT code", "known_error": "In our tests on 74 crystals, 83 quadrupole couplings of various elements lay typically 10% from the measured ones, and within 25% four times in five, though small ones can be far off."}, "notes": ["The gradients are for atoms at rest. Vzz is the tensor's principal value of largest size. A coupling is the size of eQVzz/h, for the isotope's tabulated quadrupole moment Q (Stone, IAEA, INDC(NDS)-0833, 2021). A site's number counts its element's sites in the structure's order.", "Spin–orbit coupling is left out, which can move the gradients at and beside Hf. In our tests it moved some heavy elements' by next to nothing, and Bi's in Bi₂Se₃ by over half."], "caution": "Some of these results are doubtful; see the notes after them.", "structure": {"cell": {"a": 9.477, "b": 3.414, "c": 6.658, "beta": 110.61}, "sites": [["Sc", "2a", 0, 0, 0], ["Hf", "2c", 0, 0, 0.5], ["Pd", "4i", 0.3391, 0, 0.1725], ["Pd", "4i", 0.3391, 0, 0.6659]], "relaxed_in": "r²SCAN", "starting_structure": "a calculated one from the Alexandria database"}, "values": {"sites": {"Sc": {"Vzz_1e21_V_per_m2": 0.63, "asymmetry": 0.42, "Vzz_axis": "towards a neighbouring Pd", "isotope": "45Sc", "quadrupole_coupling_size_MHz": 3.34, "highest_NQR_line_MHz": 0.702}, "Hf": {"Vzz_1e21_V_per_m2": -6.09, "asymmetry": 0.24, "isotope": "177Hf", "quadrupole_coupling_size_MHz": 497, "highest_NQR_line_MHz": 106}, "Pd1": {"Vzz_1e21_V_per_m2": -7.12, "asymmetry": 0.17, "isotope": "105Pd", "quadrupole_coupling_size_MHz": 114, "highest_NQR_line_MHz": 33.9}, "Pd2": {"Vzz_1e21_V_per_m2": -7.05, "asymmetry": 0.05, "isotope": "105Pd", "quadrupole_coupling_size_MHz": 112, "highest_NQR_line_MHz": 33.7}}}, "ground_state": {"method": "r²SCAN", "program": "our DFT code", "energy_above_hull_meV_per_atom": 86, "magnetic_order": "none"}, "notes_on_the_results": {"notes": ["The gradient at Pd1 and Pd2 is what is left of large parts that cancel. In our repeats of gradients over 0.3 × 10²¹ V/m² that passed our other checks, our DFT code's and VASP's sizes differed by over a quarter at 3 of 36 sites of Pd and 12 of 55 of Pt.", "At Hf, Pd1 and Pd2, a coarser mesh of k-points may change the gradient by up to a quarter, or by 0.04 × 10²¹ V/m² where it is small."]}, "run_times": {"this_property": ["Our DFT code, r²SCAN single point with electric field gradients, 2 runs (6 atoms): 15 s (1,920 k-points) and 32 s (3,888 k-points) on 16 vCPUs (AMD EPYC)."]}}